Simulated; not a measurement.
{"formula": "ZrSe2", "space_group": "P2_1/m", "property": "elastic stiffness", "method": {"name": "r²SCAN, from the stresses under strains of about 1% with the atoms relaxed, at 0 K", "program": "dft", "known_error": "In our tests of r²SCAN on semiconductors and insulators without moments, the bulk modulus was typically 6% from the measured one (167 crystals), and the shear modulus 4%, mostly too high (57)."}, "notes": ["The constants are the independent ones, in Voigt's notation, with x along a and y in the plane of a and b.", "The first three moduli are a polycrystal's, as Hill's means of Reuss's and Voigt's bounds, and they give the sound speeds and the Debye temperature. The hydrostatic bulk modulus is a single crystal's, in the limit of zero pressure. The minimum conductivity is Cahill's estimate of what vibrations alone would carry in the same solid fully disordered, at high temperature, and isn't the crystal's.", "An elastically stable crystal can still have unstable vibrations."], "structure": {"cell": {"a": 5.414, "b": 3.97, "c": 6.935, "beta": 107.93}, "sites": [["Zr", "2e", 0.1346, 0.25, 0.2737], ["Se", "2e", 0.7232, 0.25, 0.4308], ["Se", "2e", 0.7281, 0.25, 0.9352]], "relaxed_in": "r²SCAN", "starting_structure": "a calculated one from the Alexandria database"}, "values": {"bulk_modulus_GPa": 66.5, "shear_modulus_GPa": 31.8, "young_modulus_GPa": 82.2, "poisson_ratio": 0.29, "elastically_stable": true, "elastic_constants_GPa": {"C11": 95.8, "C12": 50.2, "C13": 47.9, "C22": 99.8, "C23": 33.4, "C33": 153, "C44": 27.4, "C55": 30.6, "C66": 41.7, "C15": -11.4, "C25": 2.0, "C35": -12.2, "C46": 11.7}, "density_g_per_cm3": 5.84, "hydrostatic_bulk_modulus_GPa": 65.0, "bulk_modulus_bounds_GPa": [65.0, 68.0], "shear_modulus_bounds_GPa": [29.1, 34.4], "universal_anisotropy_index": 0.95, "bulk_over_shear_modulus": 2.09, "young_moduli_along_x_y_z_GPa": [60.6, 70.5, 126], "linear_compressibilities_along_x_y_z_per_TPa": [6.01, 5.7, 3.67], "longitudinal_sound_speed_km_per_s": 4.32, "transverse_sound_speed_km_per_s": 2.33, "mean_sound_speed_km_per_s": 2.6, "debye_temperature_K": 270, "minimum_lattice_thermal_conductivity_W_per_m_K": 0.61}, "measured": ["Measured on ZrSe2 (P-3m1): density 5.47 g/cm³.", "Measured on ZrSe2 (hexagonal, P-3m1): density 5.48 g/cm³."], "ground_state": {"method": "r²SCAN", "program": "dft", "energy_above_hull_meV_per_atom": 72, "magnetic_order": "none"}, "notes_on_the_results": {"notes": ["The remaining notes are on the crystal's structure and ground state.", "The crystal lies 72 meV per atom above another structure of this formula, one from the Materials Project in space group P-3m1.", "At its size, the gap in r²SCAN is typically 20 to 40% too narrow, by our tests, and can be under half the real one."]}, "run_times": {"this_property": ["r²SCAN relaxation in a fixed cell for the elastic constants, 9 runs (6 atoms, 336 k-points): from 14 s (4 steps) to 32 s (5 steps) on 16 vCPUs (Intel Xeon), summing to 3.4 min."]}}